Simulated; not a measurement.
{"formula": "CdS", "space_group": "Fm-3m", "property": "effective masses", "method": {"name": "r²SCAN without spin–orbit coupling or phonons, as the bare bands' conductivity masses, averaged over each edge's carriers at 300 K", "program": "The DFT code and BoltzTraP2 26.3.1", "known_error": "In our tests against HSE06 with spin–orbit coupling, r²SCAN's mean masses were 8% off for the electrons of 12 semiconductors and 13% off for the holes of nine, which were mostly too light."}, "notes": ["The distance to the next band is the least at one k-point, among the states within 0.1 eV of the edge.", "Spin–orbit coupling splits a degenerate valence top, and in our tests on nine cubic crystals made the holes' density-of-states mass 1.8 times lighter.", "Coordinates of k are in the reciprocal axes of the conventional cell.", "The remaining notes are on the crystal's structure and ground state.", "A real form can lie above another if it is made at high pressure or temperature. DFT can also misrank two forms, as r²SCAN puts rutile above anatase, and hcp Co above bcc."], "caution": "Some of these results are doubtful; see the notes after them.", "values": {"electron_mass_mₑ": 0.23, "electron_density_of_states_mass_mₑ": 0.51, "effective_density_of_conduction_states_at_300_K_per_cm3": 9.1e+18, "conduction_bottom_at": "X", "distance_to_the_next_conduction_band_eV": "over 5", "hole_mass_mₑ": 0.52, "hole_density_of_states_mass_mₑ": 10, "effective_density_of_valence_states_at_300_K_per_cm3": 8.4e+20, "valence_top_at": "L", "distance_to_the_next_valence_band_eV": 0.0}, "measured": ["Measured on CdS (phase not stated): electron mass 0.21 m_e (weighted average over directions).", "Measured on CdS (P63mc): electron mass 0.2 m_e (0 K).", "Measured on CdS (P63mc): hole mass 0.8 m_e (density-of-states).", "Measured on CdS (P63mc): hole mass 0.8 m_e (300 K).", "Measured on CdS (phase not stated): hole mass 0.8 m_e (weighted average)."], "structure": {"cell": {"a": 5.453}, "sites": [["Cd", "4a", 0, 0, 0], ["S", "4b", 0.5, 0.5, 0.5]], "relaxed_in": "r²SCAN", "starting_structure": "a calculated one from the Materials Project"}, "ground_state": {"method": "r²SCAN", "program": "dft", "energy_above_hull_meV_per_atom": 80, "magnetic_order": "none"}, "notes_on_the_results": {"notes": ["Electrons, whose edge lies at X: 0.23 mₑ in all directions. Their density-of-states mass, with all bands and valleys, is 0.51 mₑ. At the edge's own wavevector, the next band lies 5.65 eV higher. Among the states within 0.1 eV of the edge, that vertical distance falls to about 5.58 eV.", "Two bands meet at the valence top.", "HSE06 puts the valence top near k = (0.4, 0.4, 0.01), so the holes' masses may differ from these.", "The remaining notes are on the crystal's structure and ground state.", "The crystal lies 80 meV per atom above another structure of this formula, a measured one (COD 1011054) in space group P6_3mc.", "At its size, the gap in r²SCAN is typically 20 to 40% too narrow, by our tests, and can be under half the real one."]}, "run_times": {"this_property": ["r²SCAN single point with band energies, 7 runs (2 atoms, 8×8×8 k-mesh): from 1 s (bands at 1 k-point) to 6 s (bands at 250 k-points) on 4 vCPUs, summing to 22 s.", "BoltzTraP2, band interpolation and Boltzmann transport (2 atoms, 3 bands, 702 irreducible k-points): 68 s on 4 vCPUs (Intel Xeon).", "Together these used 6.0 vCPU-minutes."]}}